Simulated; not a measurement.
{"title": "A matched pair for the selective deposition of HfO₂: HfCl₄, with aniline as the inhibitor, on W(110) and on SiO₂", "precursor": "HfCl₄ [hafnium tetrachloride]", "inhibitor": "aniline", "co-reactant": "H₂O [water]", "series": ["Selective deposition: HfCl₄ [hafnium tetrachloride], after aniline, on two surfaces. The first is each member in turn, and the second is amorphous SiO₂ with 4.1 OH per nm²", "Selective deposition: each precursor, after aniline, on two surfaces. The first is bare W(110), and the second is amorphous SiO₂ with 4.1 OH per nm²", "Selective deposition: HfCl₄ [hafnium tetrachloride], after each inhibitor, on two surfaces. The first is bare W(110), and the second is amorphous SiO₂ with 4.1 OH per nm²"], "method": "Plane-wave PAW DFT, on periodic slabs. Learned potentials quenched any glass and proposed the poses and paths, and r²SCAN+rVV10 refined the lowest, so it gives the structures, bond lengths and charges. The other functionals' energies are single points on those structures, with hybrids only where the slab has a gap. A lower pose or path may exist, and only a few sorts of first reaction were searched. On a layer those were up to three sorts at what is left of the surface, and one attack on the inhibitor.", "known_errors": "Such calculations failed our test of whether they predict a measured selectivity. A kinetic rule, which we fixed beforehand, turned their energies into a call of growth on one surface, on the other, or with no selectivity. It was right for 22 of 50 published cases (44%), where always saying “no selectivity” is right for 25. Of the 25 selective cases it got 6 and had 3 backwards, and it called 9 of the other 25 selective. Where all the functionals agreed it was right for 19 of 38. On 24 further cases it got 11, as does that same guess. This tests the slabs, the energies and that rule together, and says nothing of any one energy's accuracy. The simpler comparisons of rates that are given here weren't tested themselves, and neither they nor the methods' agreement should be read as a forecast of whether or where a film grows. Each surface is one small, ideal patch, which is taken to stay as it is. A rate is that of the most reactive site that was found, however scarce, so a face with few such sites can seem as reactive as one with many. Steps, grain boundaries, dirt, later reactions, the precursor's decomposition in the gas and the growth of nuclei are left out, so a ratio of first steps' rates isn't a film's selectivity. This method's transition states missed our check against measurements: r²SCAN+rVV10 put 18 of 19, mostly of small molecules on silicon and metals, lower against the gas than experiments do, and was off by 0.38 eV on average (76% of their mean size, or 3.7 decades in a rate at 250 °C), and rev-vdW-DF2 by 0.30 eV (59%). A second check judged r²SCAN+rVV10's mean errors by pass marks that we fixed beforehand. Its measurements are mostly of small molecules, and its desorptions mostly of weakly bound ones, near 200 K. The 55 free-energy barriers to desorption from metals were 22% off, mostly too high, which passes, but is no better than guessing one value for all (rev-vdW-DF2 was 30% off, mostly too low, and misses). Without Au and Ag r²SCAN+rVV10's error is 32%, which would miss. The 31 on bare oxides and graphite were 18% off, which passes (rev-vdW-DF2 was 29% off, and misses). The 20 prefactors of desorption were 1.5 decades off, mostly too high, which only just passes, but is no better than guessing one value for all. The 16 free-energy barriers to a first reaction on metals were 26% off, mostly too low, which misses (rev-vdW-DF2 was 26% off, mostly too low, and misses). The 14 free-energy barriers to a layer's decomposition on metals were 51% off, mostly too high, which misses, and is no better than guessing one value for all (rev-vdW-DF2 was 50% off, and misses). The worst was four times too high, in a perfect layer that left its fragments no free site, and 3 more layers gave no value. The 10 chances that a precursor reacts at a collision were 4.2 decades off, too high in 8, which misses, and is no better than guessing one value for all (rev-vdW-DF2 was 4.0 decades off, too high in 8, and misses). About half of those references are our estimates from the dose that saturates a face, whereas the calculation is for its best site. The 12 chances that H₂ or CH₄ reacts at a collision with a metal were 1.6 decades off, too high in 12, which passes (rev-vdW-DF2 was 1.0 decades off, too high in 10, and passes). The 43 full layers' densities were 27% off, which misses. On metals the outcome was right for 42 of 43 molecules that react on heating, and 18 of 27 that leave whole, which misses. Another 5 of its slowest cases hadn't ended. No rate was checked for a precursor of Mo, Ru or Hf, on a native oxide, or for any precursor on a layer. The SiO₂ slab isn't in its lowest form. The values here count from the slab as it was prepared, unless they say otherwise.", "definitions": "Energies are electronic ones, in eV, with no zero-point term. A binding energy, a top and a reaction energy count from the surface and the molecule apart, and are negative where they lie lower. A reaction's top is its highest saddle, or what stands in for one, and its products may lie higher still. Its barrier is that top above the whole molecule's bound state, as it's given. No barrier was searched between that state and the gas or a path's start, so the desorption barrier is taken as the binding's size. A reaction's values are those of the site where its path was followed, and its product may lie lower at another. A table of the fastest reaction's rates takes each method's own fastest at each temperature. But on a layer each reaction's way in from the gas was followed too, and gives the top where it's the harder step. A layer's loss counts from the intact layer, with any co-reactant apart. It's that of one of the better-held molecules, so a weaker one may go sooner, and the last ones later. A method that has no value for it is given r²SCAN+rVV10's in the fates. Those and the uptakes are a freshly dosed layer's, before any co-reactant. A star marks what is bound to the surface, and ·H a molecule or ligand that has taken up a hydrogen.", "rates": {"about": "Rates are by transition-state theory, from each named method's energies on r²SCAN+rVV10's structures, with a value for each temperature. The spread is the range of the methods' logarithms. rev-vdW-DF2 and optB88-vdW are close kin, so their agreement shows little. Gases are ideal, with their translation, rigid rotation, symmetry number and spin. Calculated vibrations are r²SCAN+rVV10's harmonic ones, of the whole molecule and of the surface's light atoms that it engages. A small imaginary one counts as real, and any under 50 cm⁻¹ is raised to that. Vibrations from the clean face are r²SCAN+rVV10's harmonic ones for the same sort of state without the inhibitor, so they leave out any entropy that crowding takes. Estimated vibrations come from a rule of ours, which turns a gas's rigid motions into soft vibrations and is fitted to calculated ones, so their prefactors are only typical ones. On 919 calculated states, most of them outside that fit, it misses the free energy's thermal part by 12% on average (about 13-fold in a rate at 280 °C), and by far more with bulky ligands, so it's shifted to match a like calculated state where there is one. Every site is taken to cover 0.2 nm², to match the calculated one, to ignore its neighbours and to trap each molecule that strikes it while it's empty. Desorption follows from that by detailed balance. “At once” marks a constant over kT/h, about 10¹³ s⁻¹, where this theory fails and no spread is given. A reaction's rate is how fast an unreacted site is converted for good, if that were its only reaction. A product can fall back until its by-product leaves, or until a further step uses it up, which is assumed to take a second. Only the time that a site spends unreacted is counted, so a rate can exceed that step's. A layer's group that leaves as a molecule counts as lost only once it's in the gas. An H atom that splits off an arriving molecule on a metal is assumed not to return. The rate includes the wait for a molecule, so it can't exceed the collisions, and methods that all reach that limit may still differ on the barrier. Tunnelling, other conformers and a weakly bound molecule's free gliding are left out, so the spread isn't the whole error. These are single steps on an ideal face, and not rates of growth.", "celsius": [150, 250, 350], "pressures_Pa": {"precursor": 10, "inhibitor": 100, "co-reactant": 100}}, "surfaces": {"W(110)": {"is": "bare W(110)", "work_function_eV": {"r²SCAN+rVV10": 4.99}}, "SiO₂": {"is": "amorphous SiO₂ with 4.1 OH per nm²", "note": "This is one patch of 1.5 nm² of one glass, whose sites differ from each other and from other patches'. It has strained small rings, and hollows about 5 Å deep.", "slab's_band_edges_from_the_vacuum_eV": {"r²SCAN+rVV10": {"highest_filled": -8.15, "lowest_empty": -1.93}, "HSE06-D3(BJ)": {"highest_filled": -9.09, "lowest_empty": -1.75}}}}, "precursor_on_the_clean_surfaces": {"W(110)": {"cell": "1.13 nm², 64 atoms before the gas, 3×3 k-points and 510 eV", "whole_molecule": {"held_by": "4 bonds between its Hf and the face's W and 3 bonds between its Cl and the face's W", "shortest_distances_Å": {"its Hf to the face's W": 2.76, "its Cl to the face's W": 2.51}, "its_most_stretched_bond": "Hf–Cl, by 10%", "bader_charge_of_the_bound_molecule_e": -0.65, "binding_energy_eV": {"r²SCAN+rVV10": -3.09, "rev-vdW-DF2": -2.74, "optB88-vdW": -2.7, "spread": "0.39 eV (13%)"}, "vibrations": "calculated", "desorption": {"log10_prefactor_per_second_at_250_C": 17.4, "log10_rate_constant_per_second": {"r²SCAN+rVV10": [-18.1, -11.3, -6.7], "rev-vdW-DF2": [-14.0, -8.0, -3.9], "optB88-vdW": [-13.5, -7.6, -3.6], "spread": [4.6, 3.7, 3.1]}}}, "fastest_reaction_by_r²SCAN+rVV10_at_250_C": {"equation": "HfCl₄ → HfCl₃* + Cl*", "doubts": ["Some of these results are doubtful; see the notes after them."], "sort": "scission of its Hf–Cl bond", "lengths_at_its_top_Å": {"Hf–Cl, parting": 3.27}, "bader_charge_of_the_gas's_atoms_at_its_end_e": -1.16, "reaction_energy_eV": {"rev-vdW-DF2": -2.66, "optB88-vdW": -2.48}, "vibrations": "calculated", "log10_prefactor_per_second_at_250_C": 12.2, "notes_on_the_results": {"doubts": ["By r²SCAN+rVV10 at 250 °C its product mostly falls back, so its rate rests on the assumed further step, and would be higher if that is quicker, as when its parts move apart on the metal or one of them desorbs."]}}}, "SiO₂": {"cell": "1.45 nm², 101 atoms before the gas, 1×1 k-points and 540 eV", "whole_molecule": {"held_by": "2 bonds between its Hf and the face's O and 2 hydrogen bonds between its Cl and the face's H", "shortest_distances_Å": {"its Hf to the face's O": 2.32, "its Cl to the face's H": 2.36}, "its_most_stretched_bond": "Hf–Cl, by 6%", "bader_charge_of_the_bound_molecule_e": -0.04, "binding_energy_eV": {"r²SCAN+rVV10": -1.32, "rev-vdW-DF2": -1.03, "optB88-vdW": -1.28, "HSE06-D3(BJ)": -1.36, "ωB97M-V": -1.44, "spread": "0.41 eV (31%)"}, "vibrations": "calculated", "desorption": {"log10_prefactor_per_second_at_250_C": 17.4, "log10_rate_constant_per_second": {"r²SCAN+rVV10": [3.0, 5.7, 7.6], "rev-vdW-DF2": [6.4, 8.5, 9.9], "optB88-vdW": [3.5, 6.2, 8.0], "HSE06-D3(BJ)": [2.5, 5.4, 7.3], "ωB97M-V": [1.6, 4.6, 6.7], "spread": [4.8, 3.9, 3.2]}}}, "fastest_reaction_by_r²SCAN+rVV10_at_250_C": {"equation": "O–H* + HfCl₄ → O–HfCl₃* + HCl", "sort": "exchange of its Cl with the face's O–H", "lengths_at_its_top_Å": {"O–H, parting": 1.39, "H–Cl, forming": 1.43, "Hf–O, forming": 2.1}, "reaction_energy_with_the_by_product_in_the_gas_eV": {"r²SCAN+rVV10": -0.56, "rev-vdW-DF2": -0.43, "optB88-vdW": -0.59, "HSE06-D3(BJ)": -0.66, "ωB97M-V": -0.67, "spread": "0.24 eV (43%)"}, "desorption_barrier_of_the_by_product_eV": {"r²SCAN+rVV10": 0.5, "rev-vdW-DF2": 0.4, "optB88-vdW": 0.49, "HSE06-D3(BJ)": 0.43, "ωB97M-V": 0.49, "spread": "0.10 eV (20%)"}, "vibrations": "calculated", "log10_prefactor_per_second_at_250_C": 12.5}}}, "inhibitor_on_the_clean_surfaces": {"W(110)": {"cell": "1.13 nm², 64 atoms before the gas, 3×3 k-points and 510 eV", "whole_molecule": {"held_by": "10 bonds between its C and the face's W and 1 bond between its N and the face's W", "shortest_distances_Å": {"its C to the face's W": 2.19, "its N to the face's W": 2.28}, "its_most_stretched_bond": "C–C, by 6%", "bader_charge_of_the_bound_molecule_e": -1.12, "binding_energy_eV": {"r²SCAN+rVV10": -3.68, "rev-vdW-DF2": -3.2, "optB88-vdW": -2.91, "spread": "0.77 eV (21%)"}, "vibrations": "calculated", "desorption": {"log10_prefactor_per_second_at_250_C": 19.5, "log10_rate_constant_per_second": {"r²SCAN+rVV10": [-24.6, -16.1, -10.4], "rev-vdW-DF2": [-18.8, -11.5, -6.5], "optB88-vdW": [-15.3, -8.7, -4.2], "spread": [9.3, 7.4, 6.2]}}}, "fastest_reaction_by_r²SCAN+rVV10_at_250_C": {"equation": "aniline → NHPh* + H*, by N–H scission", "doubts": ["Some of these results are doubtful; see the notes after them."], "sort": "scission of its N–H bond", "lengths_at_its_top_Å": {"N–H, parting": 1.38}, "bader_charge_of_the_gas's_atoms_at_its_end_e": -1.82, "reaction_energy_eV": {"r²SCAN+rVV10": -3.94, "rev-vdW-DF2": -3.4, "optB88-vdW": -3.14, "spread": "0.80 eV (20%)"}, "vibrations": "calculated", "log10_prefactor_per_second_at_250_C": 13.5, "notes_on_the_results": {"doubts": ["By r²SCAN+rVV10 at 250 °C its H could return within a second, so its rate holds only if that H is carried off.", "Its reaction energy is that of a lower form of the product, to which no way was calculated."]}}, "other_reactions": [{"equation": "aniline → C₆H₆N* + H*, by C–H scission", "r²SCAN+rVV10": {"reaction_energy_eV": -3.82}}]}, "SiO₂": {"cell": "1.45 nm², 101 atoms before the gas, 1×1 k-points and 540 eV", "whole_molecule": {"held_by": "1 hydrogen bond between its N and the face's H", "shortest_distances_Å": {"its N to the face's H": 1.73}, "bader_charge_of_the_bound_molecule_e": 0.11, "binding_energy_eV": {"r²SCAN+rVV10": -1.13, "rev-vdW-DF2": -1.03, "optB88-vdW": -1.3, "HSE06-D3(BJ)": -1.16, "ωB97M-V": -1.17, "spread": "0.27 eV (24%)"}, "vibrations": "calculated", "desorption": {"log10_prefactor_per_second_at_250_C": 17.4, "log10_rate_constant_per_second": {"r²SCAN+rVV10": [5.1, 7.5, 9.0], "rev-vdW-DF2": [6.3, 8.5, 9.9], "optB88-vdW": [3.1, 5.8, 7.7], "HSE06-D3(BJ)": [4.7, 7.2, 8.8], "ωB97M-V": [4.7, 7.1, 8.7], "spread": [3.2, 2.7, 2.2]}}}, "fastest_reaction_by_r²SCAN+rVV10_at_250_C": {"equation": "OH* + aniline → NHPh* + H₂O", "doubts": ["Some of these results are doubtful; see the notes after them."], "sort": "condensation of its N–H with the face's O–H group", "lengths_at_its_top_Å": {"N–H, parting": 1.34, "O–H, parting": 1.34, "Si–N, forming": 1.85, "H–O, forming": 1.18}, "desorption_barrier_of_the_by_product_eV": {"r²SCAN+rVV10": 0.5, "rev-vdW-DF2": 0.38, "optB88-vdW": 0.46, "HSE06-D3(BJ)": 0.39, "ωB97M-V": 0.47, "spread": "0.12 eV (24%)"}, "vibrations": "calculated", "log10_prefactor_per_second_at_250_C": 11.8, "notes_on_the_results": {"doubts": ["An approximate top stands in for its transition state, so its rate is rough.", "Its top is a saddle that a separate search of ours found, and wasn't converged again here."]}}, "other_reactions": [{"equation": "aniline → NHPh* + H*, by N–H scission, opening one of the face's Si–O bonds", "r²SCAN+rVV10": {"reaction_energy_eV": -0.46}, "notes_on_the_results": {"doubts": ["At 250 °C its product mostly falls back."]}}]}}, "inhibitor_layers": {"W(110)": {"form": "a layer of C₆H₆N from aniline, held by N–W and C–W bonds (aniline → C₆H₆N* + ½ H₂)", "molecules_in_the_cell": 4, "molecules_per_nm2": 2.7, "height_Å": 3.5, "bonds_to_the_face": {"N–W": {"for_each_molecule": 2.0, "mean_Å": 2.21}, "C–W": {"for_each_molecule": 6.0, "mean_Å": 2.4}}, "share_of_the_face_hidden_from_above": 0.9, "widest_opening_from_above_Å": 1.9, "widest_opening_with_one_missing_Å": 4.2, "energy_of_adding_the_first_eV": {"r²SCAN+rVV10": -3.16, "rev-vdW-DF2": -2.84, "optB88-vdW": -2.62, "spread": "0.54 eV (17%)"}, "loss_by_H₂O": {"equation": "C₆H₆N* + H₂O → aniline + OH*", "doubts": ["Some of these results are doubtful; see the notes after them."], "note": "In r²SCAN+rVV10 its top is crossed far faster than this, and the rate is set by the escape of what leaves.", "vibrations": "calculated", "notes_on_the_results": {"doubts": ["The layer is crowded, in that its weakest molecule gains 1.6 eV less than a lone one in r²SCAN+rVV10. Any one molecule's loss can relieve that, so a fast loss may only thin the layer."]}}}, "SiO₂": {"form": "a layer of C₆H₆N from aniline, held by N–Si bonds, in place of some of the face's OH (aniline + OH* → C₆H₆N* + H₂O)", "molecules_in_the_cell": 5, "molecules_per_nm2": 3.4, "height_Å": 3.9, "bonds_to_the_face": {"N–Si": {"mean_Å": 1.7}}, "hydrogen_bonds": {"the face's O–H to its N": {"for_each_molecule": 0.2, "mean_Å": 1.78}, "its N–H to the face's O": {"for_each_molecule": 0.2, "mean_Å": 2.17}}, "share_of_the_face_hidden_from_above": 0.81, "widest_opening_from_above_Å": 3.2, "widest_opening_with_one_missing_Å": 4.3, "energy_of_adding_the_first_eV": {"r²SCAN+rVV10": 0.11, "rev-vdW-DF2": 0.12, "optB88-vdW": -0.07, "HSE06-D3(BJ)": -0.05, "ωB97M-V": 0.0, "spread": "0.19 eV (173%)"}, "notes_on_the_results": {"doubts": ["By r²SCAN+rVV10 this form wouldn't be taken up in 100 s at 100 Pa and then stay for a second, between 100 and 300 °C, so the layer may not form.", "At 200 °C, with the inhibitor at 100 Pa and what it gives off at 0.1 Pa, this layer's free energy is about 0.4 eV a cell above that of a layer of 1 molecule, by r²SCAN+rVV10 and a lone molecule's thermal terms. So it would fill only with more of the inhibitor, or less of that gas."]}}}, "precursor_on_a_full_layer": {"W(110)": {"cell": "1.48 nm², with 136 atoms in the slab and its layer, 2×2 k-points and a cutoff of 510 eV", "whole_molecule": {"held_by": "bonding of its Hf to an inhibitor's C and hydrogen bonding of its Cl to an inhibitor's H", "shortest_distances_Å": {"its Cl to an inhibitor's H": 2.33, "its Hf to an inhibitor's C": 2.59}, "height_of_its_Hf_above_the_undisturbed_layer's_highest_heavy_atom_Å": 0.2, "bader_charge_of_the_bound_molecule_e": -0.13, "binding_energy_eV": {"r²SCAN+rVV10": -0.76, "rev-vdW-DF2": -0.58, "optB88-vdW": -0.74, "spread": "0.18 eV (24%)"}, "vibrations": "estimated", "desorption": {"log10_prefactor_per_second_at_250_C": 18.3, "log10_rate_constant_per_second": {"r²SCAN+rVV10": [9.9, 11.5, 12.6], "rev-vdW-DF2": [12.2, "at once", "at once"], "optB88-vdW": [10.2, 11.7, 12.8], "spread": [2.3, null, null]}}}}, "SiO₂": "It wasn't calculated, since this layer isn't shown to stay at any of these temperatures, by any of the methods."}, "precursor_on_a_layer_with_one_molecule_missing": {"W(110)": {"cell": "1.48 nm², with 123 atoms in the slab and its layer, 2×2 k-points and a cutoff of 510 eV", "not_searched": ["The products of scission of its Hf–Cl bond didn't keep their bonds as DFT relaxed them."], "whole_molecule": {"held_by": "bonding of its Hf to the face's W, bonding of its Cl to the face's W and hydrogen bonding of its Cl to an inhibitor's H", "shortest_distances_Å": {"its Cl to the face's W": 2.59, "its Hf to the face's W": 2.87}, "height_of_its_Hf_above_the_undisturbed_layer's_highest_heavy_atom_Å": 0.1, "bader_charge_of_the_bound_molecule_e": -0.73, "binding_energy_eV": {"r²SCAN+rVV10": -2.68, "rev-vdW-DF2": -2.31, "optB88-vdW": -2.33, "spread": "0.37 eV (14%)"}, "vibrations": "estimated", "desorption": {"log10_prefactor_per_second_at_250_C": 18.3, "log10_rate_constant_per_second": {"r²SCAN+rVV10": [-12.9, -6.9, -2.9], "rev-vdW-DF2": [-8.5, -3.4, 0.1], "optB88-vdW": [-8.7, -3.5, 0.0], "spread": [4.4, 3.5, 3.0]}}}, "other_reactions": [{"equation": "HfCl₄ → its products* (Hf–Cl parted)", "doubts": ["Some of these results are doubtful; see the notes after them."], "r²SCAN+rVV10": {"reaction_energy_eV": -2.61}, "notes_on_the_results": {"doubts": ["No barrier was found.", "At 250 °C its product mostly falls back.", "That nothing hinders its way from the gas is the learned potential's finding alone."]}}]}, "SiO₂": "It wasn't calculated, since this layer isn't shown to stay at any of these temperatures, by any of the methods."}, "comparison": {"about": "These are calculated steps on ideal slabs, and no forecast of whether or where a film grows, even where the methods agree. A rule that we built on such steps called 22 of 50 published cases of selective deposition rightly (44%), where always saying “no selectivity” gets 25. What follows comes from the same states as the rates above. The precursor's uptake is how often an empty site gains it for at least a second. Where the bound molecule stays that long, every collision is assumed to count, less any that a calculated saddle before that state turns back. Otherwise it's the collisions times the chance of its likeliest reaction that leaves its central atom there. It has a range where a product can fall back or carry that atom off, or where the whole molecule, if it ignored its neighbours, would fill most sites but leaves within a second, as the further step that uses that state up takes a second or no time. Where r²SCAN+rVV10 has a by-product leave within that second, its calculated exit is the further step, and gives no range. By our own criterion the inhibitor stays where a lone molecule takes the layer's form within 100 s at 100 Pa, and then can't return to the gas within a second. A form that loses an H to a metal, or an acidic one to a bare metallic nitride's N or a metal's adsorbed O (whose hop to the metal is assumed), stays instead unless it's over 0.2 eV uphill in free energy, with that H adsorbed or gone as H₂ at 0.1 Pa, and always where we lack the H's energy. The layer is then taken to be complete, unless heat removes one of its molecules, or takes one over the top of a scission on a metal (other than a β hydrogen's), within a second, which may only thin it, and the precursor then has no rate. Nor has it where a form that wouldn't last crosses such a top, or loses one of two fragments other than H, sooner than it returns to the gas. Otherwise, where no form stays the surface is taken to be clean, though a few molecules may still break there, and where only another form does, whose layer wasn't calculated, the precursor has no rate. A layer is full by our own cut-off on what a further molecule gains, and a missing molecule's site is as it was before the inhibitor came. Further bonds, cross-links and reactions of a molecule's leftover ligands are left out, and only a few sorts of loss were searched. A form that has given off a by-product is assumed not to return, though on a hydroxylated oxide it might, by taking a neighbouring OH's proton.", "the_inhibitor's_fate": {"W(110)": {"note": "These leave out its decomposition, which has no calculated rate.", "r²SCAN+rVV10": ["stays unless it decomposes", "stays unless it decomposes", "stays unless it decomposes"], "rev-vdW-DF2": ["stays unless it decomposes", "stays unless it decomposes", "stays unless it decomposes"], "optB88-vdW": ["stays unless it decomposes", "stays unless it decomposes", "stays unless it decomposes"]}, "SiO₂": {"r²SCAN+rVV10": ["reacts too slowly to stay", "reacts too slowly to stay", "reacts too slowly to stay"], "rev-vdW-DF2": ["reacts too slowly to stay", "reacts too slowly to stay", "reacts too slowly to stay"], "optB88-vdW": ["reacts too slowly to stay", "reacts too slowly to stay", "reacts too slowly to stay"], "HSE06-D3(BJ)": ["reacts too slowly to stay", "reacts too slowly to stay", "reacts too slowly to stay"], "ωB97M-V": ["reacts too slowly to stay", "reacts too slowly to stay", "reacts too slowly to stay"]}}, "log10_of_the_precursor's_uptake_on_W(110)_over_that_on_SiO₂": {"without the inhibitor": {"r²SCAN+rVV10": [0.0, 0.0, 0.0], "rev-vdW-DF2": [0.1, 0.4, 1.0], "optB88-vdW": [0.0, 0.0, 0.1], "spread": [0.1, 0.4, 1.0]}}, "at_250_C": {"the inhibitor": "By r²SCAN+rVV10, on W(110) the inhibitor stays unless it decomposes, and on SiO₂ it reacts too slowly to stay. On W(110) no rate is given for the layer's loss by heat. On SiO₂ the inhibitor would react in about 10^4.9 s, so a longer dose or a slightly lower barrier would leave some of it. On SiO₂ the inhibitor's own barrier is rough, as its top is no saddle.", "without the inhibitor": "By r²SCAN+rVV10, on W(110) the precursor binds by 3.1 eV and stays, and is assumed to be taken up at every collision, which is an upper limit, as any barrier on its way in is left out. On SiO₂ the precursor is taken up by reacting (O–H* + HfCl₄ → O–HfCl₃* + HCl), at about 10^4 s⁻¹. Its calculated uptake is within tenfold on the two by all 3 methods. It's over 1 s⁻¹ on both by all 3 methods."}}}